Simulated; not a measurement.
{"material": "amorphous Ge₂₅Si₁₁Se₆₄", "nominal_atomic_percent": {"Ge": 25.0, "Se": 64.0, "Si": 11.0}, "how_its_cells_were_made": "A learned potential (a NEP) cooled 6 melts of about 100 atoms (starting temperature 1200 K) at 0.7 K/ps, under 0.3 GPa, and another, PET-MAD, annealed them. VASP, in r²SCAN+rVV10 without spin, then relaxed each glass's atoms and volume at 0 K. The melts were cooled under a load, which was chosen to bring six trial glasses near their measured densities. So fast a quench leaves more disorder than a real glass has, and the composition may really crystallise or unmix.", "cell": "Number 3 of 6. One cell's values scatter about the glass's.", "atoms_in_the_cell": {"Ge": 25, "Se": 64, "Si": 11}, "structure": {"method": "A learned potential's quench, last relaxed in r²SCAN+rVV10 by our DFT code.", "cubic_cell_side_angstrom": 14.414, "positions_angstrom": {"Ge": [[4.55, 7.02, 8.44], [7.84, 8.75, 8.0], [12.54, 6.01, 9.7], [9.31, 4.28, 2.56], [6.24, 12.74, 1.67], [10.53, 6.48, 2.97], [10.49, 12.93, 10.74], [6.06, 8.16, 5.51], [2.91, 12.18, 10.81], [8.65, 13.17, 3.42], [6.24, 1.7, 9.16], [2.42, 13.85, 1.64], [3.13, 1.33, 11.03], [3.69, 3.9, 8.09], [8.51, 2.49, 4.16], [8.89, 9.78, 10.68], [3.89, 10.04, 13.63], [2.84, 8.91, 11.68], [0.09, 2.31, 8.63], [8.96, 1.83, 11.63], [5.21, 10.77, 9.25], [2.63, 8.36, 1.28], [10.91, 10.03, 2.17], [11.44, 3.56, 7.55], [2.06, 2.81, 14.39]], "Se": [[12.69, 5.88, 2.22], [7.32, 1.81, 13.34], [4.47, 13.81, 0.44], [8.24, 13.98, 1.24], [13.46, 8.88, 13.6], [12.65, 9.83, 6.76], [9.81, 0.5, 4.59], [1.65, 10.86, 5.44], [13.13, 9.49, 2.94], [0.59, 4.61, 0.36], [13.35, 12.97, 4.71], [5.73, 4.0, 9.3], [9.83, 8.07, 1.31], [5.31, 0.45, 10.92], [1.86, 14.01, 11.89], [4.14, 3.79, 5.77], [2.55, 6.67, 3.08], [1.21, 10.69, 11.56], [2.57, 14.24, 3.97], [9.95, 8.64, 12.44], [10.49, 7.69, 5.02], [11.62, 3.9, 5.06], [10.58, 5.79, 8.52], [9.95, 9.65, 8.58], [8.33, 12.06, 11.11], [5.67, 0.64, 7.11], [0.01, 12.38, 8.45], [12.81, 5.43, 11.97], [13.62, 8.11, 9.78], [2.51, 1.75, 8.61], [9.77, 11.12, 3.98], [4.97, 7.79, 0.12], [2.71, 3.34, 12.14], [3.62, 3.32, 1.68], [6.26, 1.95, 3.59], [1.75, 6.89, 12.37], [13.8, 4.52, 8.07], [6.94, 7.81, 3.34], [3.5, 12.5, 8.6], [3.29, 9.01, 9.28], [2.42, 5.7, 8.71], [9.58, 4.08, 12.03], [6.35, 12.66, 4.03], [14.13, 6.85, 5.53], [0.88, 0.84, 0.5], [7.58, 4.89, 0.99], [13.35, 1.13, 10.29], [7.0, 8.41, 10.25], [5.0, 11.5, 11.83], [3.88, 9.95, 2.88], [10.82, 13.49, 8.4], [8.01, 3.49, 6.26], [8.55, 1.36, 9.36], [11.18, 11.51, 0.33], [6.67, 10.26, 6.58], [10.55, 2.93, 1.02], [0.7, 3.62, 3.98], [12.26, 11.42, 11.23], [10.73, 0.34, 12.24], [1.0, 11.94, 1.75], [6.93, 10.66, 0.74], [3.88, 7.64, 6.13], [13.68, 1.14, 6.74], [7.61, 6.78, 6.75]], "Si": [[1.06, 12.51, 3.96], [14.01, 7.39, 11.92], [11.61, 10.09, 13.0], [12.63, 8.47, 4.92], [1.85, 4.7, 2.29], [14.08, 11.53, 6.33], [6.01, 2.49, 5.78], [8.77, 3.46, 14.09], [13.0, 14.16, 8.46], [13.38, 5.09, 4.24], [5.68, 9.09, 1.9]]}}, "density": {"method": "The volume that VASP's r²SCAN+rVV10 gave after the learned potential's quench.", "known_error": "It was about 4% under the measured density in 32 chalcogenide glasses and films.", "g_per_cm3": 3.98}, "thermal_conductivity": {"method": "Calculated by the harmonic theory of Allen and Feldman, in r²SCAN+rVV10 without spin, by our plane-wave PAW DFT code. That relaxed the cell's atoms again at its volume, to 0.003 eV/Å, and found its force constants by perturbation theory, at 300 eV and Γ. They were interpolated to 4×4×4 wavevectors, with the long-ranged forces of the Born charges. A mode's diffusivity sums its couplings to the others by the heat flux, and we gave that sum's delta function a Gaussian's standard deviation of 0.45 meV, which is four spacings of the lower half of the modes. The modes have Bose–Einstein statistics, and the structure is frozen at every temperature. Anharmonicity, the long free paths of sound waves, any electrons' heat and a film's interfaces are left out.", "known_error": "It usually reads low, and it failed its check on changes. For about 35 chalcogenide glasses and films at room temperature, it gave a median of about 0.75 of the measured value, and 0.6 to 1.15 for eight in ten. Most bulk selenides read about 0.7, as did Ge₂Sb₂Te₅, the best-measured film, while one laboratory's films and two Te-rich glasses mostly read high. It followed the changes among bulk Ge–Ga–Se glasses, but among like tellurides it did worse than assuming none. Other temperatures are unchecked, and many such glasses soften or crystallise below 600 K.", "at_300_k_w_per_m_k": 0.163, "along_x_y_and_z_at_300_k_w_per_m_k": [0.14, 0.182, 0.166], "by_temperature_w_per_m_k": {"100 K": 0.144, "150 K": 0.154, "200 K": 0.159, "250 K": 0.161, "300 K": 0.163, "400 K": 0.164, "500 K": 0.165, "600 K": 0.165}}, "dielectric_response": {"method": "Perturbation theory in r²SCAN+rVV10 by our DFT code, on one shifted k-point, with the ions' part from the harmonic modes at Γ. One soft mode can dominate that part in a cell.", "known_error": "These weren't checked against measurements, and defect levels in a quenched cell's gap can inflate them. In 99 chalcogenide cells the electronic constant was a median 6% above that of a method in VASP, and the static one 9%.", "electronic_dielectric_constant": 6.06, "static_dielectric_constant": 8.49, "mean_born_charges_e": {"Ge": 2.24, "Se": -1.28, "Si": 2.38}}, "run_times": ["r²SCAN+rVV10 relaxation, perturbation theory with a field and Allen–Feldman sums in our DFT code (100 atoms): 990 s on 16 vCPUs (AMD EPYC)."]}